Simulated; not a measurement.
{"formula": "Ga2SiS", "space_group": "I-42d", "property": "Bader charges", "method": {"name": "r²SCAN, with Bader's analysis of the density", "program": "our DFT code", "known_error": "In our tests on over 100 crystals, our DFT code's and VASP's mean charges of an element differed by 0.01 e in the median, and by about 0.3 e at most, in perchlorates, where our DFT code's match a calculation with all the electrons."}, "notes": ["A Bader charge is not an oxidation state: in a salt it's usually smaller, and in an alloy it also counts how the atoms share the space.", "Our own script averages the atoms' charges, and gives any maximum of the density on a bond between two like atoms of a non-metal or metalloid to those atoms.", "The remaining notes are on the crystal's structure and ground state.", "The gap in r²SCAN is typically 20 to 30% too narrow, by our tests."], "structure": {"cell": {"a": 5.536, "c": 11.236}, "sites": [["Ga", "8d", 0.2392, 0.25, 0.125], ["Si", "4a", 0, 0, 0], ["S", "4b", 0, 0, 0.5]], "relaxed_in": "r²SCAN", "starting_structure": "a calculated one from the Alexandria database"}, "values": {"mean_charges_e": {"Ga": 0.58, "Si": -0.2, "S": -0.97}, "mean_basin_volumes_Å3": {"Ga": 17.8, "Si": 23.6, "S": 26.8}}, "ground_state": {"method": "r²SCAN", "program": "our DFT code", "energy_above_hull_meV_per_atom": 51, "magnetic_order": "none"}, "run_times": {"this_property": ["Our DFT code, r²SCAN single point with Bader charges (8 atoms, 245 k-points): 10 s on 4 vCPUs (AMD EPYC)."]}}